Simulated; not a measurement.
{"film": "amorphous In–Zn oxide (In:Zn = 5:1)", "defect": "an oxygen vacancy", "method": "Plane-wave PAW DFT in VASP 6.6.1, with the potentials In_d, Ga_d_GW, Zn, O and H, at 450 eV, in a periodic amorphous cell of about 72 metal atoms, made self-consistent at the one k-point (¼, ¼, ¼). Each run begins with a rough one in PBEsol, which in a charged cell gives a BRMIX warning, as it starts from neutral atoms. Every run is a single point at a structure that r²SCAN relaxed in our DFT code, in a cell that a learned potential had quenched. A defect's structure is a minimum from a search about one site. It needn't be the lowest there, nor its charge the stable one. The cell has one defect for about 100 O, and a uniform background cancels any charge. Its O are matched to the perfect film's by the least movement, which also names any vacant site, and a distance from the defect is from the nearest of that site and its H. r²SCAN and LAK are meta-GGAs, and HSE06 is a screened hybrid. A quadrupole coupling, as NMR sees it, is C_Q = eQV_zz/h, where V_zz is the largest principal value in size of the electric field gradient at the nucleus, with the atoms at rest and no spin. η is that tensor's asymmetry, from 0 to 1, and near 1 the sign of C_Q means little. Q is 2.85783 for ²H, −25.58 for ¹⁷O, 772 for ¹¹⁵In, 107 for ⁷¹Ga and 122 for ⁶⁷Zn, in mb (Pyykkö, Mol. Phys. 116, 1328, 2018), the last good to 8%. The cores are frozen, so their polarisation is left out. The atoms described are any H, any hydroxyl's O, the nearest metal to any H on metal and, where electrons are trapped, the nearby metal or pair of metals whose spheres gain most s electrons in r²SCAN. Beside an H, those must also match the metals that hold the electrons in our DFT code. If that leaves no O or no metal, the most changed one is added, which is that within 4 Å whose 1s level the defect moves most, up or down. In, Ga and Zn count as bonded to O within 2.65, 2.35 and 2.5 Å, and to H within 2.45, 2.2 and 2.25, and H to O within 1.3. Sites with no such form, which can be most of them, give no value. Two sites that lead to one form count once, and a quantity is over those that have it in all its methods.", "film's_making": "The film is modelled by 7 cubic, periodic and stoichiometric cells of 174 atoms, with no surface and no hydrogen of their own. A learned potential cooled each from a melt, at 30 K/ps from 1,900 to 700 K, at no pressure. Most compositions were cooled more slowly, but those like this one then tend to crystallise. 1 more of this film's cells was dropped for beginning to crystallise. r²SCAN relaxed the cells to zero pressure, though a cube keeps a shear stress of about 1 GPa, and aged them: it put a vacancy (neutral, and +2) or a proton at each O, or a hydride beside each metal atom, relaxed, undid that and relaxed again, and kept any form that was over 0.04 eV lower with no O–O or metal–metal bond. A wider search can still find lower ones. A sputtered or ALD film isn't made so, and its structure may differ.", "known_errors": "Against PySCF's r²SCAN with all electrons in 11 small molecules, the gradients at In, Ga and Zn were on average 10 to 12% too small with the usual potentials, and 2 to 4% with semicore ones, which free the next s and p shells. With either they were about 4% too small at O, and 3% too large at H. In four cells of amorphous InGaZnO₄, semicore potentials raised In's by 10%, Ga's by 9% and Zn's by 4%. No value here is corrected for that. In five defects' cells with the usual potentials, a cutoff of 600 eV or four k-points moved an element's in r²SCAN by under 1% on average. No larger cell was tried, and no second code has repeated a film.", "lab_check": "Against seven measured couplings of Zn, Ga and O in crystalline oxides and hydroxides, r²SCAN's median miss was 20%, which misses our bar of 15%, LAK's 20% and HSE06's 18%. r²SCAN's were 20 to 26% too small at three Ga, 43% at the one Zn, and up to 17% too large at three O. With semicore potentials, which we tried afterwards, its median miss was 18%. We found none at In or H, or in a film.", "summary_of": "Quadrupole couplings", "density_g/cm³": 6.63, "cells": 7, "the size of ¹¹⁵In's C_Q at a metal with a share of the trapped electrons at charge 0, in MHz": {"values": 32, "how_many_of_those_are_of_a_form_that": {"relaxes to another structure in HSE06": 4, "is shallow in r²SCAN, and may ionise in a larger cell": 18, "leaves a lasting rearrangement of the film": 4}, "mean": {"r²SCAN": 208, "LAK": 214, "HSE06": 222}, "standard_deviation": {"r²SCAN": 79, "LAK": 79, "HSE06": 83}, "least": {"r²SCAN": 79, "LAK": 76, "HSE06": 83}, "mean_by_the_atom's_neighbours,_or_for_a_hydroxyl's_H_by_its_O's": {"3 O (9 values)": {"r²SCAN": 248, "LAK": 257, "HSE06": 266}, "4 O (16 values)": {"r²SCAN": 181, "LAK": 184, "HSE06": 192}, "5 O (7 values)": {"r²SCAN": 219, "LAK": 229, "HSE06": 235}}}, "the size of ¹¹⁵In's C_Q at the most changed metal within 4 Å at charge +2, in MHz": {"values": 28, "how_many_of_those_are_of_a_form_that": {"lies over another that a wider search found at its site": 7, "leaves a lasting rearrangement of the film": 6, "relaxes to another structure in HSE06": 1}, "mean": {"r²SCAN": 257, "LAK": 254, "HSE06": 273}, "standard_deviation": {"r²SCAN": 91, "LAK": 90, "HSE06": 97}, "least": {"r²SCAN": 91, "LAK": 89, "HSE06": 96}, "most": {"r²SCAN": 498, "LAK": 488, "HSE06": 528}, "mean_by_the_atom's_neighbours,_or_for_a_hydroxyl's_H_by_its_O's": {"4 O (6 values)": {"r²SCAN": 341, "LAK": 335, "HSE06": 362}, "5 O (18 values)": {"r²SCAN": 237, "LAK": 234, "HSE06": 251}, "6 O (4 values)": {"r²SCAN": 224, "LAK": 221, "HSE06": 237}}}, "the size of ¹⁷O's C_Q at the most changed O within 4 Å at charge +2, in MHz": {"values": 34, "how_many_of_those_are_of_a_form_that": {"lies over another that a wider search found at its site": 8, "leaves a lasting rearrangement of the film": 7, "relaxes to another structure in HSE06": 1}, "mean": {"r²SCAN": 3.2, "LAK": 3.01, "HSE06": 3.37}, "standard_deviation": {"r²SCAN": 1.34, "LAK": 1.23, "HSE06": 1.41}, "least": {"r²SCAN": 1.29, "LAK": 1.34, "HSE06": 1.22}, "most": {"r²SCAN": 6.65, "LAK": 6.12, "HSE06": 6.99}, "mean_by_the_atom's_neighbours,_or_for_a_hydroxyl's_H_by_its_O's": {"In2Zn (4 values)": {"r²SCAN": 3.54, "LAK": 3.27, "HSE06": 3.75}, "In3 (7 values)": {"r²SCAN": 4.88, "LAK": 4.5, "HSE06": 5.17}, "In3Zn (8 values)": {"r²SCAN": 2.54, "LAK": 2.41, "HSE06": 2.68}, "In4 (13 values)": {"r²SCAN": 2.64, "LAK": 2.53, "HSE06": 2.75}}}, "the size of ¹⁷O's C_Q at the most changed O within 4 Å at charge 0, in MHz": {"values": 21, "how_many_of_those_are_of_a_form_that": {"relaxes to another structure in HSE06": 2, "is shallow in r²SCAN, and may ionise in a larger cell": 12, "leaves a lasting rearrangement of the film": 2}, "mean": {"r²SCAN": 2.98, "LAK": 2.79, "HSE06": 3.14}, "standard_deviation": {"r²SCAN": 1.51, "LAK": 1.37, "HSE06": 1.61}, "least": {"r²SCAN": 0.65, "LAK": 0.73, "HSE06": 0.6}, "most": {"r²SCAN": 5.48, "LAK": 4.93, "HSE06": 5.8}, "mean_by_the_atom's_neighbours,_or_for_a_hydroxyl's_H_by_its_O's": {"In2Zn2 (3 values)": {"r²SCAN": 2.94, "LAK": 2.76, "HSE06": 3.06}, "In3 (4 values)": {"r²SCAN": 4.54, "LAK": 4.14, "HSE06": 4.8}, "In3Zn (8 values)": {"r²SCAN": 2.43, "LAK": 2.3, "HSE06": 2.56}, "In4 (4 values)": {"r²SCAN": 2.35, "LAK": 2.26, "HSE06": 2.47}}}, "the size of ⁶⁷Zn's C_Q at the most changed metal within 4 Å at charge +2, in MHz": {"values": 6, "how_many_of_those_are_of_a_form_that": {"lies over another that a wider search found at its site": 1, "leaves a lasting rearrangement of the film": 1}, "mean": {"r²SCAN": 37.0, "LAK": 37.7, "HSE06": 37.6}, "standard_deviation": {"r²SCAN": 10.2, "LAK": 10.5, "HSE06": 10.0}, "least": {"r²SCAN": 24.1, "LAK": 24.5, "HSE06": 25.4}, "most": {"r²SCAN": 55.0, "LAK": 56.1, "HSE06": 55.4}}}